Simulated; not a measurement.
{"formula": "CsH", "space_group": "Fm-3m", "property": "surface energy and band edges", "of": {"face": "(1 1 1)", "termination": "half a plane of H, with Cs at 1.82 Å beneath it as cut"}, "method": {"name": "r²SCAN+rVV10 on a slab, with HSE06 for the band edges that are marked so", "program": "dft", "known_error": "In our tests on ten faces, ionisation energies were on average 0.4 eV off in HSE06 and 0.8 in r²SCAN, and up to 1.1 and 1.7 too low (MgO), and seven faces' affinities 0.3 and 0.4 eV off on average, and up to 0.9 and 1.2; the surface energy is untested."}, "notes": ["The band edges are the crystal's own, and leave out the face's states in the gap.", "The cut leaves half of one plane on each side, and a face that ends in a whole plane can have very different values.", "The cut breaks 17.5 Cs–H (3.14 Å) bonds per nm², for the two new faces together.", "The slab is bare and stoichiometric. A learned potential (PET-OMat) chose its cut and starting positions, from which r²SCAN+rVV10 relaxed it, with its middle held. A reconstruction may have been missed.", "The remaining notes are on the crystal's structure and ground state.", "A real form can lie above another if it is made at high pressure or temperature. DFT can also misrank two forms, as r²SCAN puts rutile above anatase, and hcp Co above bcc.", "The gap in r²SCAN+rVV10 is typically 20 to 30% too narrow, by our tests."], "values": {"surface_energy_J_per_m2": 0.4, "ionisation_energy_eV": 4.29, "electron_affinity_eV": 1.74, "ionisation_energy_hse06_eV": 4.71, "electron_affinity_hse06_eV": 1.5, "gap_at_face_eV": 2.1, "filled_surface_states_above_valence_top_eV": 0.45, "tensile_surface_stress_averaged_over_directions_N_per_m": -0.3, "outer_atoms_move_out_from_slab_middle_A": {"H": -0.65}}, "structure": {"cell": {"a": 6.288}, "sites": [["Cs", "4a", 0, 0, 0], ["H", "4b", 0.5, 0.5, 0.5]], "relaxed_in": "r²SCAN+rVV10", "starting_structure": "a measured one from the Crystallography Open Database", "slab": {"atoms": 24, "thickness_A": 21.8, "surface_cell": {"a": 4.45, "b": 7.7, "gamma": 90.0}}}, "ground_state": {"method": "r²SCAN+rVV10", "program": "dft", "energy_above_hull_meV_per_atom": 6, "magnetic_order": "none"}, "notes_on_the_results": {"notes": ["Another cut of this face gives 0.38 J/m².", "The remaining notes are on the crystal's structure and ground state.", "The crystal lies 6 meV per atom above another structure of this formula, one from the Materials Project in space group Pm-3m."]}, "run_times": {"this_property": ["The learned potential PET-OMat, first guess at the structure, which DFT may not use (2 atoms): 9 s on 4 vCPUs (AMD EPYC).", "The learned potential PET-OMat, screening and relaxations of candidate slabs, 3 runs (at most 128 atoms): from 24 s (1 face) to 64 s (8 faces) on 16 vCPUs (AMD EPYC), summing to 1.9 min.", "r²SCAN+rVV10 relaxation in a fixed cell, 2 runs (16 k-points, cell with vacuum): 18 s (14 atoms, 2 steps) and 20 s (10 atoms, 4 steps) on 4 vCPUs (Intel Xeon).", "r²SCAN+rVV10 relaxation in a fixed cell, 8 runs (cell with vacuum): from 6 s (14 atoms, 12 k-points, 4 steps) to 45 s (40 atoms, 6 k-points, 3 steps) on 16 vCPUs (Intel Xeon), summing to 2.8 min.", "r²SCAN+rVV10 single point, 15 runs: from 6 s (2 atoms, 200 k-points) to 39 s (20 atoms, 20 k-points, cell with vacuum) on 4 vCPUs (Intel Xeon), summing to 3.8 min.", "r²SCAN+rVV10 single point, 4 runs (cell with vacuum): from 9 s (24 atoms, 15 k-points) to 29 s (40 atoms, 12 k-points) on 16 vCPUs (Intel Xeon), summing to 61 s.", "r²SCAN+rVV10 single point with band energies, 5 runs (cell with vacuum): from 7 s (14 atoms, 25 k-points, bands at 23 k-points) to 50 s (40 atoms, 12 k-points, bands at 16 k-points) on 16 vCPUs, summing to 2.1 min.", "r²SCAN+rVV10 single point with band energies (2 atoms, 5×5×5 k-mesh, bands at 1 k-point): 6 s on 4 vCPUs (Intel Xeon).", "HSE06 single point with band energies (2 atoms, 5×5×5 k-mesh, bands at 1 k-point): 6 s on 16 vCPUs (AMD EPYC).", "HSE06 single point, 5 runs (cell with vacuum): from 6 s (10 atoms, 9 k-points) to 26 s (28 atoms, 4 k-points) on 16 vCPUs, summing to 86 s.", "Together these used 2.8 vCPU-hours.", "These runs were for 5 cuts of its faces together."]}}